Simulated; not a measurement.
{"formula": "TlSnBr5", "space_group": "C2/c", "property": "orbital make-up of the electronic states", "method": {"name": "r²SCAN+rVV10, with Löwdin's projections of the states", "program": "our DFT code", "known_error": "In our tests on 61 crystals, our DFT code and VASP agreed within 0.05 eV on a centre and 1 point on a share nine times in ten, but another choice of orbitals often changes a share by 10 to 60% of itself, and typically moves a centre by 0.1 eV, or by 0.3 for an early metal's d and 0.7 for a metal's p."}, "notes": ["Our DFT code projects the states on free atoms' orbitals, made orthogonal by Löwdin's method, and our own script averages over energy, so counts and shares are approximate.", "A shell's centre is the mean energy of the middle 80% of its filled states, over all its element's atoms, and its marks are the means around their 10% and 90% points. Its count includes its share of the bonds, so a formally empty shell has one too.", "Energies are from the valence-band top, and states are counted down to −17 eV. A shell may have gaps between its marks, so its centre is a mean and needn't be a level. Weight in a distant band can pull a mark far out, and the centre too.", "The shares of the highest filled and the lowest empty state are means over any states that are degenerate with them. Those within 0.3 eV can differ, since a flatter band nearby can outweigh that state.", "The rest of the states lies in shells that aren't named, such as most elements' outer s, or in no orbital, as between the atoms.", "These states are calculated without spin–orbit coupling, which would split Br 4p, Sn 5p and Tl 6p.", "The remaining notes are on the crystal's structure and ground state.", "Without spin–orbit coupling, the gap in r²SCAN+rVV10 of a halide of Tl or Pb is typically about 10% too narrow."], "values": {"filled_shells": {"Tl 6s": {"electrons_per_atom": 2.0, "centre_eV": -3.23, "lower_mark_eV": -4.4, "upper_mark_eV": -0.3}, "Tl 6p": {"electrons_per_atom": 0.8, "centre_eV": null, "lower_mark_eV": null, "upper_mark_eV": -1.0}, "Sn 5s": {"electrons_per_atom": 1.2, "centre_eV": -7.73, "lower_mark_eV": -14.7, "upper_mark_eV": -6.2}, "Sn 5p": {"electrons_per_atom": 1.9, "centre_eV": null, "lower_mark_eV": null, "upper_mark_eV": -2.9}, "Br 4p": {"electrons_per_atom": 5.3, "centre_eV": -1.66, "lower_mark_eV": -3.9, "upper_mark_eV": -0.4}}, "shares_within_0.3_eV_of_the_valence_band_top_percent": {"Br 4p": 87, "Tl 6s": 12, "the rest": 1}, "shares_within_0.3_eV_of_the_conduction_band_bottom_percent": {"Br 4p": 57, "Sn 5s": 36, "Tl 6p": 2, "Sn 5p": 1, "the rest": 5}, "shares_of_the_highest_filled_state_percent": {"Br 4p": 75, "Tl 6s": 25, "the rest": 1}, "shares_of_the_lowest_empty_state_percent": {"Br 4p": 56, "Sn 5s": 35, "Tl 6p": 2, "Tl 6s": 2, "the rest": 4}}, "structure": {"cell": {"a": 8.45, "b": 11.497, "c": 9.828, "beta": 103.18}, "sites": [["Tl", "4e", 0, 0.4002, 0.25], ["Sn", "4a", 0, 0, 0], ["Br", "4e", 0, 0.1061, 0.25], ["Br", "8f", 0.1185, 0.1905, 0.614], ["Br", "8f", 0.2087, 0.4182, 0.9829]], "relaxed_in": "r²SCAN+rVV10", "starting_structure": "a calculated one from the Alexandria database"}, "ground_state": {"method": "r²SCAN+rVV10", "program": "our DFT code", "energy_above_hull_meV_per_atom": 58, "magnetic_order": "none"}, "notes_on_the_results": {"notes": ["Part of Tl 6p lies far down, among the s bands, which pull its lower mark down to −14.3 eV, and can pull its centre too, which comes out at −4.06 eV, so neither is given as a value.", "Part of Sn 5p lies far down, among the s bands, which pull its lower mark down to −14.3 eV, and can pull its centre too, which comes out at −6.11 eV, so neither is given as a value."]}, "run_times": {"this_property": ["Our DFT code, r²SCAN+rVV10 single point with density of states (14 atoms, 48 k-points, 486-point k-mesh for the density of states): 40 s on 16 vCPUs (AMD EPYC)."]}}